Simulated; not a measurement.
{"formula": "Ti2Nb", "space_group": "Pmmn", "property": "relaxed structure and formation energy", "method": {"name": "r²SCAN", "program": "dft", "known_error": "On alloys and other crystals with few anions or none in our tests, it missed measured formation enthalpies by 0.05 eV per atom and volumes by 1.5% on average. Its competing phases and elements may have used any of our builds. Put on one zero, their energies agreed within 0.13 meV per atom in nine of ten, but about one magnetic run in fifty ended in another state."}, "notes": ["A learned potential took the relaxation's first steps, and DFT finished it. No distortion of lower symmetry was looked for, except any that an order of spins or orbitals brings, so the crystal may be unstable against one.", "The hull is built from a list of measured and predicted phases of these elements, in the same method. Most of those were relaxed by a learned potential and then loosely by DFT, which in a few left the potential's cell as it was.", "In our tests the cohesive energies of 22 transition metals missed by 0.4 eV per atom on average, and a compound carries its elements' errors in proportion.", "The states at the Fermi level are averaged over about 0.1 eV.", "A label such as Ti1 counts that element's sites, in the structure's order.", "The formation energy is relative to ω-Ti (lower in r²SCAN than its usual form) and bcc Nb."], "caution": "Some of these results are doubtful; see the notes after them.", "values": {"formation_energy_eV_per_atom": 0.083, "energy_above_hull_meV_per_atom": 83, "cohesive_energy_eV_per_atom": 5.18, "band_gap_eV": 0.0, "states_at_fermi_level_per_eV_per_atom": 0.92, "unenhanced_sommerfeld_coefficient_mJ_per_K2_per_mol_of_atoms": 2.16, "density_g_per_cm3": 5.94, "volume_Å3_per_atom": 17.57, "magnetic_order": "antiferromagnetic", "kind_of_order_is_decided_in_this_method": false, "net_moment_μB_per_formula_unit": 0.0, "dimensions_of_bonding": 3, "is_polar": false, "nearest_neighbours_Å": {"Ti–Ti": 2.75, "Ti–Nb": 2.77}, "neighbours": {"Ti1": "6 Ti (2 at 2.75, 2 at 2.95 and 2 at 3.10 Å) and 6 Nb (2 at 2.77 and 4 at 3.03 Å) [anticuboctahedron]", "Ti2": "8 Ti (2 at 2.75, 2 at 2.80 and 4 at 2.96 Å) and 4 Nb (2 at 2.99 and 2 at 3.08 Å) [anticuboctahedron]", "Ti3": "8 Ti at 2.75 to 3.10 Å and 4 Nb (2 at 2.77, 1 at 2.87 and 1 at 3.19 Å) [anticuboctahedron]", "Nb": "9 Ti at 2.77 to 3.19 Å and 3 Nb (1 at 2.82 and 2 at 3.05 Å) [anticuboctahedron]"}, "lowest_mixture_of_other_formulas": [{"formula": "Ti", "share_of_atoms": 0.667}, {"formula": "Nb", "share_of_atoms": 0.333}], "energy_above_that_mixture_meV_per_atom": 83}, "measured": ["Measured on Ti2Nb (phase not stated): band gap 0 eV (a metal, no gap)."], "structure": {"origin_choice": 2, "cell": {"a": 4.691, "b": 8.348, "c": 5.384}, "sites": [["Ti", "2a", 0.25, 0.25, 0.1128], ["Ti", "2b", 0.25, 0.75, 0.6215], ["Ti", "4e", 0.25, 0.085, 0.5969], ["Nb", "4e", 0.25, 0.5813, 0.1309]], "relaxed_in": "r²SCAN", "before_relaxation": {"source": "a calculated one from the Open Quantum Materials Database", "space_group": "Pmmn", "origin_choice": 2, "cell": {"a": 4.698, "b": 8.351, "c": 5.359}, "sites": [["Ti", "2a", 0.25, 0.25, 0.113], ["Ti", "2b", 0.25, 0.75, 0.6242], ["Ti", "4e", 0.25, 0.0853, 0.5948], ["Nb", "4e", 0.25, 0.5813, 0.131]]}}, "notes_on_the_results": {"notes": ["Another structure of this formula, one from OQMD in space group P2_1/m, lies 22 meV per atom below the crystal. That structure has a formation energy of 0.060 eV per atom and 17.5 Å³ per atom, and is listed with 24 atoms in its primitive cell. On its own mesh of k-points, that structure's gap is zero in r²SCAN.", "The magnetic order is undecided, since the lowest states are too close to rank with confidence. DFT often gives a metal weak moments that the real one lacks, so this one's may not be real."]}, "run_times": {"relaxation_and_ground_state": ["The learned potential PET-MAD, first guess at the structure, which DFT may not use (12 atoms): 9 s on 4 vCPUs (AMD EPYC).", "r²SCAN single point, 7 runs (12 atoms): from 18 s (150 k-points, light settings) to 3.1 min (150 k-points, spin-polarised, light settings) on 4 vCPUs (Intel Xeon), summing to 7.0 min.", "r²SCAN single point, 7 runs: from 21 s (24 atoms, 90 k-points, spin-polarised, light settings) to 1.8 min (24 atoms, 100 k-points, spin-polarised, light settings) on 16 vCPUs (Intel Xeon), summing to 5.1 min.", "r²SCAN relaxation, 3 runs (12 atoms, 180 k-points): from 11 s (5 steps) to 1.9 min (spin-polarised, 9 steps) on 16 vCPUs (Intel Xeon), summing to 3.2 min.", "r²SCAN single point, 3 runs (24 atoms, spin-polarised, light settings): from 98 s to 2.9 min (both of those: 96 k-points) on 16 vCPUs (Intel Xeon), summing to 7.4 min.", "r²SCAN single point with band energies (24 atoms, 216 k-points, bands at 134 k-points, spin-polarised): 3.8 min on 16 vCPUs (Intel Xeon).", "Together these used 5.7 vCPU-hours."]}}